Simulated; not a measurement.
{"formula": "CrBAsO", "space_group": "Pmc2_1", "property": "electric field gradients and quadrupole couplings", "method": {"name": "r²SCAN", "program": "dft", "known_error": "In our tests on 74 crystals, none a known magnet or with a U, 83 quadrupole couplings lay typically 10% from the measured ones, but small ones can be far off, and in four salts with nearly degenerate d orbitals Fe's Mössbauer splittings were mostly 1.6 to 3 times too large."}, "notes": ["The gradients are for atoms at rest. Vzz is the tensor's principal value of largest size. A coupling is the size of eQVzz/h, for the isotope's tabulated quadrupole moment Q (Stone, IAEA, INDC(NDS)-0833, 2021).", "The gradients are those of the magnetic state, whose order, uneven filling of the orbitals or slight distortion can give a site a gradient or an asymmetry that the structure's symmetry forbids. Where it makes a site's atoms differ, the largest is given. An NQR line leaves out the hyperfine field of that order, which would split it.", "The remaining notes are on the crystal's structure and ground state.", "r²SCAN can give a metal moments that are too large, or that the real one lacks, and can choose the wrong order."], "caution": "Some of these results are doubtful; see the notes after them.", "structure": {"cell": {"a": 2.586, "b": 6.524, "c": 5.717}, "sites": [["Cr", "2a", 0, 0.068, 0], ["B", "2b", 0.5, 0.3359, 0.4033], ["As", "2b", 0.5, 0.3598, 0.7726], ["O", "2a", 0, 0.2268, 0.3341]], "relaxed_in": "r²SCAN", "starting_structure": "a calculated one from the Open Quantum Materials Database"}, "values": {"sites": {"Cr": {"Vzz_1e21_V_per_m2": -2.24, "asymmetry": 0.79, "isotope": "53Cr", "quadrupole_coupling_size_MHz": 8.14, "highest_NQR_line_MHz": 4.47}, "B": {"Vzz_1e21_V_per_m2": -0.67, "asymmetry": 0.58, "isotope": "11B", "quadrupole_coupling_size_MHz": 0.656, "highest_NQR_line_MHz": 0.346}, "As": {"Vzz_1e21_V_per_m2": 17.7, "asymmetry": 0.42, "Vzz_axis": "along a", "isotope": "75As", "quadrupole_coupling_size_MHz": 133, "highest_NQR_line_MHz": 68.4}, "O": {"Vzz_1e21_V_per_m2": -7.91, "asymmetry": 1.0, "isotope": "17O", "quadrupole_coupling_size_MHz": 4.9, "highest_NQR_line_MHz": 1.3}}}, "ground_state": {"method": "r²SCAN", "program": "dft", "energy_above_hull_meV_per_atom": 591, "magnetic_order": "antiferromagnetic"}, "notes_on_the_results": {"notes": ["By Löwdin's projections, As's p orbital along the axis of Vzz holds 1.04 electrons, and the two across it 1.22 each on average. These counts move charge from anions to cations, so they compare only between sites with like neighbours, and to about 0.03 electron. In our tests an imbalance of under 0.2 electron followed the gradient poorly.", "At Cr, B and O, a coarser mesh of k-points may change the gradient by up to a quarter, or by 0.04 × 10²¹ V/m² where it is small.", "Where the asymmetry is near 1, Vzz's sign and axis say little.", "The remaining notes are on the crystal's structure and ground state.", "Another structure of this formula, one from OQMD in space group Pmc2_1 too but with its atoms arranged differently, lies 97 meV per atom below the crystal.", "The ground state's bands, in r²SCAN, touch or overlap only slightly, and that functional can close a real gap."]}, "run_times": {"this_property": ["r²SCAN single point with electric field gradients, 2 runs (16 atoms, spin-polarised): 28 s (480 k-points) and 52 s (960 k-points) on 16 vCPUs (AMD EPYC).", "r²SCAN single point (16 atoms, 480 k-points, spin-polarised): 42 s on 16 vCPUs (AMD EPYC).", "Together these used 33 vCPU-minutes."]}}